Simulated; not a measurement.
{"formula": "Ag2GeSeS2", "space_group": "Cmc2_1", "property": "surface energy and band edges", "of": {"face": "(1 0 0)", "termination": "Ag, with S at 0.15 Å beneath it as cut"}, "method": {"name": "r²SCAN on a slab, with HSE06 for the band edges that are marked so", "program": "dft", "known_error": "In our tests on ten faces, ionisation energies were on average 0.4 eV off in HSE06 and 0.8 in r²SCAN, and up to 1.1 and 1.7 too low (MgO), and seven faces' affinities 0.3 and 0.4 eV off on average, and up to 0.9 and 1.2; the surface energy is untested."}, "notes": ["The cut breaks 8.5 Ag–S (2.56 Å) bonds per nm², for the two new faces together.", "The slab is bare and stoichiometric. A learned potential (PET-OMat) chose its cut and starting positions, from which r²SCAN relaxed it, with its middle held. A reconstruction may have been missed.", "The remaining notes are on the crystal's structure and ground state.", "r²SCAN puts Cu's and Ag's filled d levels too high, so such a compound's gap is typically 0.6 to 1.1 eV too narrow, and can close."], "values": {"surface_energy_J_per_m2": 0.19, "ionisation_energy_eV": 5.61, "electron_affinity_eV": 4.81, "ionisation_energy_hse06_eV": 6.07, "electron_affinity_hse06_eV": 4.61, "gap_at_face_eV": 0.8, "tensile_surface_stress_averaged_over_directions_N_per_m": -0.4, "outer_atoms_move_out_from_slab_middle_A": {"Ag": -0.65}}, "structure": {"cell": {"a": 11.938, "b": 7.113, "c": 6.653}, "sites": [["Ag", "8b", 0.1678, 0.1428, 0], ["Ge", "4a", 0, 0.3344, 0.4588], ["Se", "4a", 0, 0.347, 0.8302], ["S", "8b", 0.1554, 0.1912, 0.3758]], "relaxed_in": "r²SCAN", "starting_structure": "a calculated one, made by putting other elements into a structure from the Materials Project or the Crystallography Open Database and relaxing it with the learned potential PET-OMat", "slab": {"atoms": 36, "thickness_A": 17.9, "surface_cell": {"a": 6.65, "b": 7.11, "gamma": 90.0}}}, "ground_state": {"method": "r²SCAN", "program": "dft", "energy_above_hull_meV_per_atom": 9, "magnetic_order": "none"}, "run_times": {"this_property": ["The learned potential PET-OMat, first guess at the structure, which DFT may not use (12 atoms): 13 s on 4 vCPUs (AMD EPYC).", "The learned potential PET-OMat, screening and relaxations of candidate slabs, 3 runs (at most 128 atoms): from 74 s (1 face) to 5.2 min (12 faces) on 16 vCPUs (AMD EPYC), summing to 7.9 min.", "r²SCAN relaxation in a fixed cell, 7 runs (cell with vacuum): from 46 s (36 atoms, 8 k-points, 6 steps) to 1.7 min (60 atoms, 8 k-points, 6 steps) on 16 vCPUs (AMD EPYC), summing to 7.2 min.", "r²SCAN single point, 7 runs: from 17 s (12 atoms, 120 k-points) to 63 s (36 atoms, 6 k-points, cell with vacuum) on 4 vCPUs (AMD EPYC), summing to 3.9 min.", "r²SCAN single point, 6 runs (cell with vacuum): from 23 s (24 atoms, 25 k-points) to 64 s (60 atoms, 15 k-points) on 16 vCPUs (AMD EPYC), summing to 3.4 min.", "r²SCAN single point with band energies, 3 runs (cell with vacuum): from 59 s (36 atoms, 25 k-points, bands at 16 k-points) to 2.2 min (60 atoms, 15 k-points, bands at 14 k-points) on 16 vCPUs (AMD EPYC), summing to 4.2 min.", "r²SCAN single point with band energies, 2 runs (12 atoms, bands at 1 k-point): 9 s (64 k-points) and 12 s (105 k-points) on 4 vCPUs (AMD EPYC).", "HSE06 single point with band energies (12 atoms, 64 k-points, bands at 1 k-point): 50 s on 16 vCPUs (AMD EPYC).", "HSE06 single point, 3 runs (cell with vacuum): from 5.0 min (24 atoms, 9 k-points) to 15 min (36 atoms, 6 k-points) on 16 vCPUs (AMD EPYC), summing to 26 min.", "Together these used 14 vCPU-hours.", "These runs were for 4 cuts of its faces together."]}}